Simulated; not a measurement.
{"formula": "LaMgCoGa2", "space_group": "P4/mmm", "property": "Bader charges", "method": {"name": "r²SCAN, with Bader's analysis of the density", "program": "our DFT code", "known_error": "In our tests on over 100 crystals, our DFT code's and VASP's mean charges of an element differed by 0.01 e in the median, and by about 0.3 e at most, in perchlorates, where our DFT code's match a calculation with all the electrons."}, "notes": ["A Bader charge is not an oxidation state: in a salt it's usually smaller, and in an alloy it also counts how the atoms share the space.", "Our own script averages the atoms' charges, and gives any maximum of the density on a bond between two like atoms of a non-metal or metalloid to those atoms.", "Electrons between the atoms, as in an electride, count as an atom's unless the density has a maximum there.", "The remaining notes are on the crystal's structure and ground state.", "r²SCAN puts the magnetic metals Cr, Fe and Co too low in energy beside many of their compounds, so one that has been made can seem unstable, most of all where that element is among its competing phases."], "caution": "The crystal's structure or ground state is in some doubt; see the notes after the results.", "structure": {"cell": {"a": 4.605, "c": 4.724}, "sites": [["La", "1a", 0, 0, 0], ["Mg", "1c", 0.5, 0.5, 0], ["Co", "1d", 0.5, 0.5, 0.5], ["Ga", "2e", 0, 0.5, 0.5]], "relaxed_in": "r²SCAN", "starting_structure": "a calculated one from the Alexandria database"}, "values": {"mean_charges_e": {"La": 1.17, "Mg": 1.36, "Co": -1.48, "Ga": -0.53}, "mean_basin_volumes_Å3": {"La": 25.6, "Mg": 7.9, "Co": 21.7, "Ga": 22.5}}, "ground_state": {"method": "r²SCAN", "program": "our DFT code", "energy_above_hull_meV_per_atom": 147, "magnetic_order": "antiferromagnetic"}, "notes_on_the_results": {"notes": ["The remaining notes are on the crystal's structure and ground state.", "Only some starts reach its moments, and DFT often gives such a metal moments that the real one lacks, so this one's may not be real."]}, "run_times": {"this_property": ["Our DFT code, r²SCAN single point with Bader charges (10 atoms, 432 k-points, spin-polarised): 26 s on 16 vCPUs (AMD EPYC)."]}}